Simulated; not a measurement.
{"formula": "C4H8CdCl2N8", "space_group": "P2_1/c", "property": "refractive index and optical absorption", "method": {"name": "r²SCAN+rVV10 by independent particles, moved to HSE06's gap, without excitons, local fields, phonons or spin–orbit coupling", "program": "dft", "known_error": "In our tests on 54 crystals with direct gaps over 1.2 eV, it missed the refractive index measured below the gap by 3% on average, while Abbe numbers were about a quarter too high, and absorption near the edge was often only half the measured."}, "notes": ["Local fields would lower the index and the absorption most for light polarised perpendicular to its chains.", "The onsets rest on HSE06's gap, which is too narrow in such halides, and leave out excitons, which lower a real edge and so take back part of that error. In our tests on five, that gap lay from 1.5 eV under the measured edge of absorption to 0.3 above it.", "The remaining notes are on the crystal's structure and ground state.", "The gap in r²SCAN+rVV10 is typically 20 to 30% too narrow, by our tests."], "values": {"refractive_index_at_long_wavelengths": 1.76, "electronic_permittivity": 3.1, "refractive_index_at_589_nm": 1.79, "refractive_index_at_589_nm_by_polarisation": {"at 27° from a": 1.59, "along b": 1.76, "at 17° from c": 2.0}, "birefringence_at_long_wavelengths": 0.38, "birefringence_at_589_nm": 0.414, "abbe_number": 33, "onset_of_direct_absorption_at_1_per_μm_eV": 5.63, "onset_above_band_gap_eV": 0.37, "onset_of_direct_absorption_at_10_per_μm_eV": 5.79, "direct_absorption_at_589_nm_per_μm": 0, "efficiency_of_an_ideal_solar_cell_0.5_μm_thick_by_direct_absorption_percent": 0.0}, "structure": {"cell": {"a": 3.719, "b": 8.299, "c": 17.045, "beta": 100.04}, "sites": [["Cd", "2a", 0, 0, 0], ["C", "4e", 0.0055, -0.0156, 0.1921], ["C", "4e", 0.1967, 0.015, 0.6875], ["N", "4e", 0.0484, 0.5577, 0.2448], ["N", "4e", 0.0828, 0.567, 0.6329], ["N", "4e", 0.2319, 0.5729, 0.1242], ["N", "4e", 0.3088, 0.1674, 0.6929], ["H", "4e", 0.1769, 0.6928, 0.1237], ["H", "4e", 0.2251, 0.2406, 0.7339], ["H", "4e", 0.3491, 0.5266, 0.0801], ["H", "4e", 0.3931, 0.2199, 0.6453], ["Cl", "4e", 0.4782, 0.7221, 0.4754]], "relaxed_in": "r²SCAN+rVV10", "starting_structure": "a measured one from the Crystallography Open Database"}, "ground_state": {"method": "r²SCAN+rVV10", "program": "dft", "energy_above_hull_meV_per_atom": 93, "magnetic_order": "none"}, "notes_on_the_results": {"notes": ["Every transition is moved up by 0.88 eV, which makes the least direct gap 5.44 eV, as in HSE06. The band gap in HSE06 is 5.26 eV, and without phonons nothing is absorbed between the two.", "The transition across r²SCAN+rVV10's least direct gap, at Γ, is forbidden or nearly so: its Kane energy 2|p|²/m is under 0.01 eV. The first transition at that point whose mean Kane energy is 1 eV or more lies 0.66 eV higher.", "Some polarisation reaches 1 per μm at 5.61 eV, and at 5.78 eV all of them do, a spread of 0.17 eV. The first polarisation lies along c and the last along b, 90° apart.", "Up to 12 eV, the mean ε₂, smoothed, has peaks of 5.7 at 6.1 eV, 3.3 at 6.8 eV, 2.3 at 9.0 eV and 2.7 at 10.3 eV."]}, "run_times": {"this_property": ["HSE06 single point with band energies (46 atoms, 18 k-points, bands at 6 k-points): 54 s on 16 vCPUs (AMD EPYC).", "r²SCAN+rVV10 single point with independent-particle optics, 2 runs (46 atoms, 36 k-points): 25 s (1 k-point for the optics, 79 empty bands) and 7.9 min (120 empty bands) on 16 vCPUs (AMD EPYC).", "Together these used 2.5 vCPU-hours."]}}